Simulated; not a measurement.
{"formula": "Sr3Pd7B2", "space_group": "R-3m", "property": "electron–phonon coupling and superconductivity", "method": {"name": "Harmonic phonons and their coupling to the electrons by linear response in r²SCAN, without spin–orbit coupling, and then the isotropic Eliashberg equations, with an assumed μ* of 0.13, the conventional value (arXiv:cond-mat/9604124), which we take at the phonons' root mean square energy", "program": "dft", "known_error": "In our tests on 39 superconductors it gave 0.3 to 5.5 times the measured transition temperature, and typically 1.3 times, on 20 its λ was typically 1.5 times the value inferred from experiment, and a few metals that hardly superconduct, or don't, got transitions of up to 12 K."}, "notes": ["The mesh of phonons stands for a supercell 11 Å wide. The electrons' smearing of 0.4 eV, with which the phonons were calculated, can hide a weak charge-density wave. For the sums over the Fermi surface, the phonons and their coupling were interpolated onto a much denser mesh.", "A transition temperature of zero means that none was found down to 0.1 K."], "caution": "Some of these results are doubtful; see the notes after them.", "structure": {"cell": {"a": 5.605, "c": 23.296}, "sites": [["Sr", "3a", 0, 0, 0], ["Sr", "6c", 0, 0, 0.1442], ["Pd", "3b", 0, 0, 0.5], ["Pd", "18h", 0.1654, 0.8346, 0.3962], ["B", "6c", 0, 0, 0.3314]], "relaxed_in": "r²SCAN", "starting_structure": "a calculated one, made by putting other elements into a structure from the Materials Project or the Crystallography Open Database and relaxing it with the learned potential PET-OMat"}, "values": {"electron_phonon_coupling_lambda": 0.16, "lambda_by_the_element_that_moves": {"Sr": 0.04, "Pd": 0.08, "B": 0.04}, "three_lowest_branches_share_of_lambda_percent": 17, "most_strongly_coupled_share_of_the_zone_that_gives_half_of_lambda_percent": 37, "superconducting_temperature_K": 0.0, "superconducting_temperature_at_other_mu_star_K": {"0.10": 0, "0.16": 0}, "superconducting_temperature_anisotropic_K": 0.0, "sommerfeld_coefficient_with_phonon_enhancement_mJ_per_K2_per_mol_of_formula_units": 7.1, "states_of_both_spins_at_fermi_level_per_eV_per_atom": 0.22, "plasma_energy_eV": 2.7, "root_mean_square_fermi_speed_1e6_m_per_s": 0.48, "coupling_weighted_logarithmic_mean_phonon_energy_meV": 17, "coupling_weighted_root_mean_square_phonon_energy_meV": 31, "lambda_times_mean_square_phonon_energy_meV2": 150, "phonon_energy_below_which_half_of_lambda_lies_meV": 15, "highest_phonon_energy_meV": 65}, "ground_state": {"method": "r²SCAN", "program": "dft", "energy_above_hull_meV_per_atom": 3, "magnetic_order": "none"}, "notes_on_the_results": {"notes": ["With an eighth of the points on the mesh for the Fermi surface, λ comes out 1% lower. The full mesh's density of states is within 3% of the converged one. The phonons' own mesh wasn't refined."]}, "run_times": {"this_property": ["r²SCAN single point, 2 runs (12 atoms): 9 s (49 k-points) and 29 s (500 k-points) on 4 vCPUs (Intel Xeon).", "r²SCAN relaxation (12 atoms, 196 k-points, 3 steps): 6 s on 16 vCPUs (Intel Xeon).", "r²SCAN DFPT electron–phonon coupling with its ground state, Boltzmann resistivity and Eliashberg equations (12 atoms, 6×6×6 k-mesh, 2×2×2 q-mesh, 16×16×16 fine k- and q-mesh): 30 min on 60 vCPUs (Intel Xeon).", "Together these used 30 vCPU-hours."]}}